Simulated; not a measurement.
{"formula": "YZr3C2S2", "space_group": "P3m1", "property": "relaxed structure and formation energy", "method": {"name": "r²SCAN", "program": "dft", "known_error": "On compounds other than oxides and halides in our tests, it missed measured formation enthalpies by 0.06 eV per atom and volumes by 1.6% on average. Its competing phases and elements may have used any of our builds. Put on one zero, their energies agreed within 0.13 meV per atom in nine of ten, but about one magnetic run in fifty ended in another state."}, "notes": ["A learned potential took the relaxation's first steps, and DFT finished it. No distortion of lower symmetry was looked for, except any that an order of spins or orbitals brings, so the crystal may be unstable against one.", "The hull is built from a list of measured and predicted phases of these elements, in the same method. Most of those were relaxed by a learned potential and then loosely by DFT, which in a few left the potential's cell as it was.", "In our tests the cohesive energies of 22 transition metals missed by 0.4 eV per atom on average, and a compound carries its elements' errors in proportion.", "The states at the Fermi level are averaged over about 0.1 eV.", "A label such as Zr1 counts that element's sites, in the structure's order.", "Our list of phases has no other structure of this formula, so none was compared."], "structure": {"cell": {"a": 3.48, "c": 12.427}, "sites": [["Y", "1a", 0, 0, 0], ["Zr", "1a", 0, 0, 0.3026], ["Zr", "1b", "1/3", "2/3", 0.498], ["Zr", "1b", "1/3", "2/3", 0.791], ["C", "1c", "2/3", "1/3", 0.4007], ["C", "1c", "2/3", "1/3", 0.884], ["S", "1a", 0, 0, 0.6438], ["S", "1b", "1/3", "2/3", 0.1598]], "relaxed_in": "r²SCAN", "before_relaxation": {"source": "a calculated one from the Open Quantum Materials Database", "space_group": "P3m1", "cell": {"a": 3.484, "c": 12.468}, "sites": [["Y", "1a", 0, 0, 0], ["Zr", "1a", 0, 0, 0.3016], ["Zr", "1b", "1/3", "2/3", 0.4977], ["Zr", "1b", "1/3", "2/3", 0.7901], ["C", "1c", "2/3", "1/3", 0.3998], ["C", "1c", "2/3", "1/3", 0.884], ["S", "1a", 0, 0, 0.6435], ["S", "1b", "1/3", "2/3", 0.1588]]}}, "values": {"formation_energy_eV_per_atom": -1.515, "energy_above_hull_meV_per_atom": 82, "cohesive_energy_eV_per_atom": 6.81, "band_gap_eV": 0.0, "states_at_fermi_level_per_eV_per_atom": 0.37, "unenhanced_sommerfeld_coefficient_mJ_per_K2_per_mol_of_atoms": 0.87, "density_g_per_cm3": 5.74, "volume_Å3_per_atom": 16.29, "magnetic_order": "none", "dimensions_of_bonding": 3, "is_polar": true, "nearest_neighbours_Å": {"Zr–C": 2.32, "Y–C": 2.47, "Zr–S": 2.68}, "neighbours": {"Y": "3 C at 2.47 Å, 3 S at 2.83 Å, 3 Zr at 3.28 Å and 6 Y at 3.48 Å [YC₃S₃ octahedron, angles 76 to 97°]", "Zr1": "3 C at 2.35 Å, 3 S at 2.68 Å and 9 Zr (3 at 3.15 and 6 at 3.48 Å) [ZrC₃S₃ octahedron, angles 81 to 96°]", "Zr2": "3 C at 2.35 Å, 3 S at 2.70 Å and 10 Zr (3 at 3.15, 6 at 3.48 and 1 at 3.64 Å) [ZrC₃S₃ octahedron, angles 80 to 96°]", "Zr3": "3 C at 2.32 Å, 3 S at 2.72 Å, 3 Y at 3.28 Å and 7 Zr (6 at 3.48 and 1 at 3.64 Å) [ZrC₃S₃ octahedron, angles 80 to 97°]", "C1": "6 Zr at 2.35 Å", "C2": "3 Zr at 2.32 Å and 3 Y at 2.47 Å", "S1": "6 Zr (3 at 2.70 and 3 at 2.72 Å)", "S2": "3 Zr at 2.68 Å and 3 Y at 2.83 Å"}, "lowest_mixture_of_other_formulas": [{"formula": "Zr3C2S", "space_group": "P6_3/mmc", "share_of_atoms": 0.75, "formation_energy_eV_per_atom": -1.376, "structure_is_from": "OQMD"}, {"formula": "YS", "space_group": "Fm-3m", "share_of_atoms": 0.25, "formation_energy_eV_per_atom": -2.264, "structure_is_from": "the Materials Project"}], "energy_above_that_mixture_meV_per_atom": 82}, "notes_on_the_results": {"notes": ["Through its 3 C and 3 S, Y shares a face with 1 Zr, edges with 6 Y and 3 Zr, and corners with 9 Zr. Through its 3 C and 3 S, Zr1 shares a face with 1 Y, edges with 9 Zr, and corners with 6 Y and 3 Zr (Zr–C–Zr 180°). Through its 3 C and 3 S, Zr2 shares a face with 1 Zr, edges with 9 Zr, and corners with 9 Zr (Zr–C/S–Zr 137 to 180°). Through its 3 C and 3 S, Zr3 shares a face with 1 Zr, edges with 3 Y and 6 Zr, and corners with 3 Y and 6 Zr (Zr–S–Zr 137°).", "The formation energy is relative to hcp Y (ferromagnetic in r²SCAN, unlike the real metal; the moments lower that metal by about 40 meV per Y atom), ω-Zr (lower in r²SCAN than its usual form), graphite and orthorhombic S₈.", "No lower state came from starting with parallel spins."]}, "run_times": {"relaxation_and_ground_state": ["The learned potential PET-MAD, first guess at the structure, which DFT may not use (8 atoms): 11 s on 4 vCPUs (Intel Xeon).", "r²SCAN single point, 5 runs (8 atoms): from 5 s (300 k-points, light settings) to 21 s (300 k-points, spin-polarised, light settings) on 4 vCPUs, summing to 62 s.", "r²SCAN relaxation (8 atoms, 324 k-points, 5 steps): 19 s on 4 vCPUs (Intel Xeon).", "r²SCAN single point with band energies (8 atoms, 450 k-points, bands at 182 k-points): 13 s on 16 vCPUs (Intel Xeon).", "Together these used 9.6 vCPU-minutes."]}}